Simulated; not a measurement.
{"formula": "Ru2TiGa", "space_group": "P4/mmm", "property": "Mössbauer parameters", "of": {"nucleus": "99Ru"}, "method": {"name": "r²SCAN", "program": "dft", "known_error": "In our tests its isomer shifts missed 11 measured ones by 0.06 mm/s on average, of a range of 1.9."}, "notes": ["The parameters are for atoms at rest. Velocities are for the γ ray of 89.4 keV. The coupling is eQVzz, for the excited level's tabulated quadrupole moment Q of +231 mb (Stone, IAEA, INDC(NDS)-0833, 2021).", "The isomer shift is against Ru metal, from the density at the nucleus by a straight line that is fitted to the measured shifts of 11 sites. Four of those are complex ions, which we calculated in salts of our own choice. We haven't compared this nucleus's calculated couplings with measured ones."], "values": {"sites": {"Ru": {"isomer_shift_mm_per_s": -0.33, "quadrupole_coupling_mm_per_s": -0.39, "Vzz_1e21_V_per_m2": -5.08, "asymmetry": 0.28, "Vzz_axis": "at right angles to c"}}}, "structure": {"cell": {"a": 4.239, "c": 3.082}, "sites": [["Ru", "2e", 0, 0.5, 0.5], ["Ti", "1a", 0, 0, 0], ["Ga", "1c", 0.5, 0.5, 0]], "relaxed_in": "r²SCAN", "starting_structure": "a calculated one from the Open Quantum Materials Database"}, "ground_state": {"method": "r²SCAN", "program": "dft", "energy_above_hull_meV_per_atom": 15, "magnetic_order": "none"}, "notes_on_the_results": {"notes": ["By Löwdin's projections, Ru's d orbitals hold 7.48 electrons, and dxy + dx²−y² − (dxz + dyz)/2 − dz² is −0.04, with z along the axis of Vzz. These counts move charge from anions to cations, so they compare only between sites with like neighbours, and to about 0.03 electron. A positive imbalance makes Vzz more positive, but uneven p orbitals, which aren't counted, often outweigh it.", "The remaining notes are on the crystal's structure and ground state.", "The crystal lies 15 meV per atom above another structure of this formula, one from the Materials Project in space group Fm-3m."]}, "run_times": {"this_property": ["r²SCAN single point with electric field gradients (4 atoms, 17,576 k-points): 18 s on 16 vCPUs (AMD EPYC).", "r²SCAN single point with electric field gradients (4 atoms, 7,056 k-points): 23 s on 4 vCPUs (AMD EPYC).", "r²SCAN single point (4 atoms, 3,630 k-points): 19 s on 4 vCPUs (AMD EPYC).", "Together these used 7.6 vCPU-minutes."]}}